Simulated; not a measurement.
{"guest": "N", "face": "TiSi(210)", "about": "N on the face and between the atoms under it. That bears on whether it gathers at the face of a growing film of TiSi, or is buried in it. The face was cut from the crystal with a = 6.52, b = 3.63, c = 4.99 Å, with Si and Ti outermost.", "coverage": "10 N atoms in the cell, or 10.3 on each nm². One goes under the face while the others stay on their sites.", "method": "Plane-wave PAW DFT in VASP 6.6.1, with its usual datasets at 450 eV. rev-vdW-DF2 made the structures, from the proposals of the learned potential PET-MAD. RPBE, BEEF-vdW and r²SCAN+rVV10 are single points on those, with all lengths scaled to each one's own lattice. The face is an ideal one, in a small cell with no other defect, and energies are electronic unless they say otherwise. The slab is Ti40Si40, 10.6 Å thick with its lowest 24 atoms held, in a cell of 0.97 nm² by 24 Å. Its k-mesh is 2×2 shifted for structures and 3×4 shifted for energies, which are extrapolated from a Gaussian smearing of 0.2 eV, and have a dipole correction. The slab's runs have no spin, and each state was tested for a magnet from one start in rev-vdW-DF2. Against rev-vdW-DF2's, lengths are +1.0% in RPBE, +0.1% in BEEF-vdW, -0.2% in r²SCAN+rVV10. A depth is measured from the surface that a ball of radius 4 Å traces as it rolls over the film's nuclei. An atom is on the face where that is negative, shallow down to 2.15 Å, and deep from there to 4.3 Å.", "search": "PET-MAD relaxed 64 layers on the lone atom's sites, and DFT 4 of them. The layer is the lowest whose atoms all stay apart and on the face. It was then lowered by 2 moves of a single atom each to a better site on the face. The atom that goes under is PET-MAD's most weakly bound, among those whose removal moves no other by over 0.9 Å, if there are any. PET-MAD relaxed 480 starts of that atom, on the face and under it, and found 93 minima that leave the other atoms on their sites. DFT relaxed the lowest few of each zone. A zone's state is the lowest that ended there. Any structure in which whole planes of the film had slid was set aside, even if lower, since these values are for the unfaulted film. PET-MAD then tried 192 bands between near minima, and 96 pushes of the atom. A top is the highest saddle that DFT converged on the lowest route that was found between two states, and was followed down on both sides. A route may begin at any site on the face whose depth is less than −0.8 Å, since moves along the face are taken to be easier. A lower state or route may exist, and a hop this near the face needn't have the bulk's barrier. Last, as a test, each buried state with a film atom over 0.6 Å off its clean site was shaken at random, by about 0.08 Å an atom, and relaxed again. One such shake can miss an unstable state.", "known_errors": ["Our check against measurements, mostly quoted ones, had only lone atoms in pure metals, with no halogen and only two on a lattice site. It added the interstitials' zero-point energies. For the deepest H's energy against the enthalpy of solution in the bulk, in 14 cases (H), rev-vdW-DF2 was off by a mean 0.11 eV (24% of their mean size), and by 21% in the changes between them, which met our mark. The first figure is 42% in RPBE, 52% in BEEF-vdW and 23% in r²SCAN+rVV10. For the face's state against the deepest, beside the enthalpy of segregation, in 15 cases (C, S, Si and H), rev-vdW-DF2 was off by a mean 0.29 eV (23% of their mean size), and by 56% in the changes between them, which missed our mark. The first figure is 25% in RPBE, 25% in BEEF-vdW and 30% in r²SCAN+rVV10. Those on a lattice site were off by 0.70 eV (50%) and 0.75 eV (79%), against measurements that we had marked beforehand as weak.", "For the barriers against measured ones, most of which are of diffusion in the bulk and were set beside the inner hop's, in 15 cases (C, H, N and O), rev-vdW-DF2 was off by a mean 0.24 eV (18% of their mean size), and by 34% in the changes between them, which missed our mark. The first figure is 17% in RPBE, 19% in BEEF-vdW and 19% in r²SCAN+rVV10.", "In random samples, the differences between a case's states and tops moved by a mean 0.01 eV (1% of their mean size) and at most 0.10 eV, in 174 cases, with two more k-points each way in rev-vdW-DF2. Lone atoms' formation energies then moved by a mean 0.01 eV (1% of their mean size) and at most 0.14 eV, in 171 cases. The Bader charges' grid wasn't tested.", "Our DFT code, a second code with its own datasets, differed on the energies between states and tops by a mean 0.02 eV (1% of their mean size) and at most 0.14 eV, in 122 cases, and in r²SCAN+rVV10 by a mean 0.02 eV (1% of their mean size) and at most 0.15 eV, in 122 cases. It didn't repeat the formation energies.", "On lattice sites, a larger slab moved those differences in rev-vdW-DF2 by a mean 0.11 eV (13% of their mean size) and at most 0.53 eV, in 18 cases, and the formation energies by a mean 0.09 eV (5% of their mean size) and at most 0.59 eV, in 20 cases.", "Between the atoms, a larger slab moved those differences in rev-vdW-DF2 by a mean 0.08 eV (4% of their mean size) and at most 0.37 eV, in 9 cases, and the formation energies by a mean 0.05 eV (4% of their mean size) and at most 0.20 eV, in 9 cases.", "With three times the starts, on the same potential, 1 of 119 states and 1 of 15 tops were new or over 0.05 eV lower."], "states": {"on the face": {"mean_formation_energy_eV": {"from": "NH3 less 3/2 H2, in the gas", "rev-vdW-DF2": -0.22, "RPBE": 0.2, "BEEF-vdW": -0.06, "r²SCAN+rVV10": -0.16, "range": "0.42 eV, 262% of their mean size", "signs": "differ"}, "in_rev-vdW-DF2": {"depth_Å": -0.74, "height_over_the_clean_face's_outermost_atoms_Å": 0.27, "nearest_neighbours_Å": {"Si": [1.79, 1.92], "Ti": [1.99, 2.18]}, "nearest_other_guest_Å": 2.64, "bader_charge_e": -1.92, "largest_move_of_a_film_atom_Å": 2.09, "strain_energy_of_the_film_without_its_guests_on_the_structures_mesh_eV": 8.96, "wavenumbers_cm-1": "405 431 666", "it_and_its_neighbours_Å": "N 0.00 0.00 0.27; Si -1.16 -1.35 0.42; Si -1.30 0.63 -0.99; Ti 1.26 1.35 -0.47; Ti 1.46 -1.56 -0.14; N 1.25 5.78 0.64; N 0.54 2.79 0.66; N -2.69 -1.25 1.18; N -0.40 -5.68 0.46; N -0.05 -2.61 0.66; N 3.13 -1.94 0.80; N 2.98 0.56 -0.24; N -2.46 1.54 0.18; N 5.22 0.45 1.40"}}, "shallow": {"energy_over_that_on_the_face_eV": {"rev-vdW-DF2": -0.24, "RPBE": -0.22, "BEEF-vdW": -0.21, "r²SCAN+rVV10": -0.22, "range": "0.03 eV, 13% of their mean size", "signs": "agree"}, "in_rev-vdW-DF2": {"depth_Å": 0.58, "height_over_the_clean_face's_outermost_atoms_Å": -1.13, "nearest_neighbours_Å": {"Si": [1.8, 1.84], "Ti": [2.08, 2.13, 2.14]}, "nearest_other_guest_Å": 2.63, "bader_charge_e": -2.04, "largest_move_of_a_film_atom_Å": 2.2, "strain_energy_of_the_film_without_its_guests_on_the_structures_mesh_eV": 8.42, "wavenumbers_cm-1": "396 493 705", "it_and_its_neighbours_Å": "N 0.00 0.00 -1.13; Si 0.61 1.09 0.17; Si -0.89 -0.88 -2.47; Ti 1.46 -1.39 -0.60; Ti -1.80 -0.05 0.00; Ti 0.72 1.09 -2.82; N -3.29 -0.84 0.82; N -3.89 -3.84 0.63; N -0.80 1.22 1.16; N 1.35 -3.08 0.40; N 1.98 0.17 0.59; N 5.14 0.47 0.84; N 4.98 2.89 -0.24; N -0.73 4.21 0.56; N -3.84 2.96 1.52"}}, "deep": {"energy_over_that_on_the_face_eV": {"rev-vdW-DF2": 0.58, "RPBE": 0.67, "BEEF-vdW": 0.76, "r²SCAN+rVV10": 0.85, "range": "0.27 eV, 38% of their mean size", "signs": "agree"}, "in_rev-vdW-DF2": {"depth_Å": 3.43, "height_over_the_clean_face's_outermost_atoms_Å": -4.36, "nearest_neighbours_Å": {"Si": [1.94], "Ti": [1.98, 1.98, 2.11, 2.14]}, "nearest_other_guest_Å": 5.36, "bader_charge_e": -1.75, "largest_move_of_a_film_atom_Å": 2.12, "strain_energy_of_the_film_without_its_guests_on_the_structures_mesh_eV": 8.48, "wavenumbers_cm-1": "336 460 623", "it_and_its_neighbours_Å": "N 0.00 0.00 -4.36; Si 0.31 1.36 -5.72; Ti 0.31 1.41 -3.01; Ti -1.25 -0.80 -5.67; Ti 1.93 -0.54 -5.02; Ti -0.25 -1.56 -2.92; N 4.42 0.85 0.76; N 3.77 -2.17 0.65; N -4.14 2.85 1.13; N -2.05 -1.40 0.39; N -1.35 1.77 0.60; N 1.80 2.12 0.86; N 1.63 4.54 -0.24; N 0.43 -3.02 0.58; N -2.64 -4.27 1.51"}}}, "barriers": {"rates": "By transition-state theory for one atom, at kT/h over the highest in free energy of the top and the two states, with no tunnelling or count of equivalent paths. Only that atom vibrates, harmonically and as in rev-vdW-DF2, with modes under 50 cm⁻¹ raised to that. At a top it has the two modes across its own motion.", "°C": [200, 300, 400], "from the face to the shallow state": {"route": "PET-MAD's route has 2 saddles, of which DFT tried the highest 2.", "inward": {"barrier_eV": {"rev-vdW-DF2": 0.87, "RPBE": 0.82, "BEEF-vdW": 0.87, "r²SCAN+rVV10": 1.03, "range": "0.21 eV, 23% of their mean size"}, "rev-vdW-DF2_zero_point_change_to_the_top_eV": -0.03, "rev-vdW-DF2_prefactor_at_300_°C_per_s": "7.4e+12", "log10_rate_constant_per_s": {"rev-vdW-DF2": [3.9, 5.5, 6.6], "RPBE": [4.3, 5.9, 6.9], "BEEF-vdW": [3.8, 5.4, 6.6], "r²SCAN+rVV10": [2.1, 4.0, 5.4], "range": [2.2, 1.9, 1.5]}}, "outward": {"barrier_eV": {"rev-vdW-DF2": 1.1, "RPBE": 1.05, "BEEF-vdW": 1.08, "r²SCAN+rVV10": 1.25, "range": "0.20 eV, 18% of their mean size"}, "rev-vdW-DF2_zero_point_change_to_the_top_eV": -0.03, "rev-vdW-DF2_prefactor_at_300_°C_per_s": "8.1e+12", "log10_rate_constant_per_s": {"rev-vdW-DF2": [1.5, 3.5, 4.9], "RPBE": [2.1, 4.0, 5.3], "BEEF-vdW": [1.7, 3.7, 5.1], "r²SCAN+rVV10": [-0.1, 2.2, 3.9], "range": [2.2, 1.8, 1.4]}}, "top_in_rev-vdW-DF2": {"depth_Å": 0.2, "height_over_the_clean_face's_outermost_atoms_Å": -0.89, "nearest_neighbours_Å": {"Si": [1.85, 2.23], "Ti": [1.97, 1.97]}, "nearest_other_guest_Å": 2.97, "bader_charge_e": -1.79, "largest_move_of_a_film_atom_Å": 2.22, "strain_energy_of_the_film_without_its_guests_on_the_structures_mesh_eV": 9.78, "wavenumbers_cm-1": "480 611", "it_and_its_neighbours_Å": "N 0.00 0.00 -0.89; Si -0.78 -0.20 -2.56; Ti 1.81 -0.56 -0.38; Ti -1.48 0.88 0.06; Si -0.90 -2.04 -1.03; N -2.89 -0.11 0.77; N -3.62 -3.08 0.59; N -0.51 2.06 1.33; N 1.53 -2.27 0.45; N 2.28 0.97 0.75; N 5.46 1.19 0.86; N -1.18 -5.30 -0.26; N -0.48 5.01 0.61; N -3.61 3.75 1.52"}, "minima_on_its_two_sides_in_rev-vdW-DF2": {"outer": {"is": "on the face", "depth_Å": -0.31, "eV_against_the_top_on_the_structures_mesh": -0.39}, "inner": {"is": "shallow", "depth_Å": 0.57, "eV_against_the_top_on_the_structures_mesh": -1.1}}}, "from the shallow state to the deep state": {"route": "PET-MAD's route has 6 saddles, of which DFT tried the highest 4. DFT tried the tops of 2 routes.", "inward": {"barrier_eV": {"rev-vdW-DF2": 2.05, "RPBE": 2.0, "BEEF-vdW": 2.15, "r²SCAN+rVV10": 2.27, "range": "0.27 eV, 13% of their mean size"}, "rev-vdW-DF2_zero_point_change_to_the_top_eV": -0.03, "rev-vdW-DF2_prefactor_at_300_°C_per_s": "7.4e+12", "log10_rate_constant_per_s": {"rev-vdW-DF2": [-8.7, -4.9, -2.2], "RPBE": [-8.2, -4.5, -1.9], "BEEF-vdW": [-9.8, -5.8, -3.0], "r²SCAN+rVV10": [-11.1, -6.9, -3.9], "range": [2.9, 2.4, 2.0]}}, "outward": {"barrier_eV": {"rev-vdW-DF2": 1.23, "RPBE": 1.1, "BEEF-vdW": 1.18, "r²SCAN+rVV10": 1.21, "range": "0.13 eV, 11% of their mean size"}, "rev-vdW-DF2_zero_point_change_to_the_top_eV": -0.01, "rev-vdW-DF2_prefactor_at_300_°C_per_s": "6.2e+12", "log10_rate_constant_per_s": {"rev-vdW-DF2": [-0.2, 2.1, 3.7], "RPBE": [1.2, 3.2, 4.7], "BEEF-vdW": [0.4, 2.6, 4.1], "r²SCAN+rVV10": [0.1, 2.3, 3.9], "range": [1.4, 1.1, 1.0]}}, "top_in_rev-vdW-DF2": {"depth_Å": 3.01, "height_over_the_clean_face's_outermost_atoms_Å": -3.69, "nearest_neighbours_Å": {"Si": [1.72], "Ti": [1.92, 1.94, 2.04]}, "nearest_other_guest_Å": 4.68, "bader_charge_e": -1.81, "largest_move_of_a_film_atom_Å": 2.2, "strain_energy_of_the_film_without_its_guests_on_the_structures_mesh_eV": 9.85, "wavenumbers_cm-1": "534 655", "it_and_its_neighbours_Å": "N 0.00 0.00 -3.69; Si -1.16 0.51 -2.53; Ti 0.74 -1.48 -2.72; Ti -0.14 -0.41 -5.58; Ti 1.20 1.57 -3.20; N 5.44 1.14 0.73; N 4.81 -1.90 0.65; N -3.15 3.14 1.19; N -0.97 -1.25 0.72; N -0.32 2.15 0.82; N 2.81 2.38 0.86; N 2.67 4.80 -0.25; N 1.55 -2.76 0.71; N -1.62 -4.04 1.53"}, "minima_on_its_two_sides_in_rev-vdW-DF2": {"outer": {"is": "deep", "depth_Å": 3.0, "eV_against_the_top_on_the_structures_mesh": -0.41}, "inner": {"is": "deep", "depth_Å": 3.43, "eV_against_the_top_on_the_structures_mesh": -1.24}}}}, "doubts": ["Some of these results are doubtful; see the notes after them."], "notes_on_the_results": {"doubts": ["The layer has rebuilt the face, with one of the film's atoms 2.1 Å off its clean site. The film's sites are counted from that form, and other such forms may be lower.", "The state on the face isn't the lowest that was found. A structure with one of the layer's guests under the face lies 0.48 eV lower, in rev-vdW-DF2 on the structures' mesh, and such structures weren't sought for themselves."]}, "run_times": ["rev-vdW-DF2 single points on a crystal at several volumes in VASP (8 atoms): 549 s on 16 vCPUs (Intel Xeon).", "RPBE single points on a crystal at several volumes in VASP (8 atoms): 211 s on 16 vCPUs (Intel Xeon).", "BEEF-vdW single points on a crystal at several volumes in VASP (8 atoms): 566 s on 16 vCPUs (Intel Xeon).", "r²SCAN+rVV10 single points on a crystal at several volumes in VASP (8 atoms): 863 s on 16 vCPUs (AMD EPYC).", "a search with the learned potential PET-MAD, 16 runs (80 to 90 atoms): 16 to 7,461 s each on 16 vCPUs (AMD EPYC, Intel Xeon).", "rev-vdW-DF2 relaxation of a slab in VASP, with the learned potential PET-MAD choosing the steps, 30 runs (80 to 90 atoms): 752 to 6,730 s each on 16 vCPUs (AMD EPYC, Intel Xeon).", "rev-vdW-DF2 single point on a slab in VASP, with Bader's charges by critic2, 13 runs (80 to 90 atoms): 777 to 4,116 s each on 16 vCPUs (AMD EPYC, Intel Xeon).", "RPBE, BEEF-vdW and r²SCAN+rVV10 single points on a slab in VASP, 9 runs (80 to 90 atoms): 6,242 to 11,582 s each on 16 vCPUs (AMD EPYC, Intel Xeon).", "rev-vdW-DF2 test for spin in VASP (80 atoms): 1,394 s on 16 vCPUs (AMD EPYC).", "rev-vdW-DF2 test for spin, force constants of a guest, and single point without it in VASP, 8 runs (90 atoms): 2,579 to 6,400 s each on 16 vCPUs (AMD EPYC, Intel Xeon).", "rev-vdW-DF2 search for a saddle in VASP, with the learned potential PET-MAD choosing the steps, 18 runs (90 atoms): 905 to 7,352 s each on 16 vCPUs (AMD EPYC, Intel Xeon).", "rev-vdW-DF2 relaxations from a saddle's two sides in VASP, with the learned potential PET-MAD choosing the steps, 5 runs (90 atoms): 1,889 to 6,278 s each on 16 vCPUs (AMD EPYC, Intel Xeon).", "rev-vdW-DF2 band between two minima in VASP, with the learned potential PET-MAD choosing the steps (90 atoms): 11,698 s on 32 vCPUs (AMD EPYC).", "rev-vdW-DF2 relaxation of a molecule, and its single points in four functionals, in VASP, 2 runs (2 to 4 atoms): 132 to 197 s each on 16 vCPUs (AMD EPYC, Intel Xeon)."]}